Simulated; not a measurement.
{"formula": "Y8SiSe4S3", "space_group": "R-3m", "property": "Bader charges", "method": {"name": "r²SCAN, with Bader's analysis of the density", "program": "our DFT code", "known_error": "In our tests on over 100 crystals, our DFT code's and VASP's mean charges of an element differed by 0.01 e in the median, and by about 0.3 e at most, in perchlorates, where our DFT code's match a calculation with all the electrons."}, "notes": ["A Bader charge is not an oxidation state: in a salt it's usually smaller, and in an alloy it also counts how the atoms share the space.", "Our own script averages the atoms' charges, and gives any maximum of the density on a bond between two like atoms of a non-metal or metalloid to those atoms.", "Electrons between the atoms, as in an electride, count as an atom's unless the density has a maximum there."], "values": {"mean_charges_e": {"Y": 1.72, "Si": -2.3, "Se": -1.55, "S": -1.75}, "mean_basin_volumes_Å3": {"Y": 15.8, "Si": 32.4, "Se": 31.8, "S": 27.7}}, "structure": {"cell": {"a": 8.004, "c": 19.969}, "sites": [["Y", "6c", 0, 0, 0.2576], ["Y", "18h", 0.1656, 0.8344, 0.0766], ["Si", "3a", 0, 0, 0], ["Se", "3b", 0, 0, 0.5], ["Se", "9d", 0.5, 0, 0.5], ["S", "9e", 0.5, 0, 0]], "relaxed_in": "r²SCAN", "starting_structure": "a calculated one from the Alexandria database"}, "ground_state": {"method": "r²SCAN", "program": "our DFT code", "energy_above_hull_meV_per_atom": 3, "magnetic_order": "none"}, "run_times": {"this_property": ["Our DFT code, r²SCAN single point with Bader charges (16 atoms, 700 k-points): 22 s on 16 vCPUs (AMD EPYC)."]}}